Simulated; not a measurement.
{"formula": "Ag6ZrF12", "space_group": "R-3", "property": "band gap", "method": {"name": "HSE06, without phonons or spin–orbit coupling", "program": "dft", "known_error": "In our tests HSE06 and r²SCAN disagreed on which magnets are half-metals, as on Co₂MnSi and Co₂FeSi, and we have no test of one spin's gap against measurement."}, "notes": ["HSE06 exaggerates a metal's splitting of the spins, and can make a half-metal of one that really has no such gap, or no moments.", "The calculation keeps the crystal's symmetry, so it could miss a gap that needs orbitals or charges to order, or atoms to pair.", "The remaining notes are on the crystal's structure and ground state.", "Without a U, r²SCAN can turn an insulating oxide or halide with moments into a metal.", "r²SCAN can give a metal moments that are too large, or that the real one lacks, and can choose the wrong order."], "structure": {"cell": {"a": 10.207, "c": 9.678}, "sites": [["Ag", "18f", 0.037, 0.246, 0.6445], ["Zr", "3a", 0, 0, 0], ["F", "18f", 0.0168, 0.2308, 0.3969], ["F", "18f", 0.0473, 0.182, 0.8832]], "relaxed_in": "r²SCAN", "starting_structure": "a calculated one from the Alexandria database"}, "values": {"band_gap_eV": 0.0, "gap_of_one_spin_eV": 3.83, "sizes_of_the_largest_moments_within_atomic_spheres_μB": {"Ag": 0.22}}, "ground_state": {"method": "r²SCAN", "program": "dft", "energy_above_hull_meV_per_atom": 31, "band_gap_eV": 0.0, "magnetic_order": "ferromagnetic"}, "notes_on_the_results": {"notes": ["It is a half-metal in HSE06: the majority spin has a gap of 3.83 eV, with the Fermi level about 0.9 eV above the gap's lower edge.", "In r²SCAN it is a half-metal too.", "The remaining notes are on the crystal's structure and ground state.", "The ground state's Fermi level lies about 0.3 eV below a gap of about 1.7 eV, with 2 holes between them for every 19 atoms."]}, "run_times": {"this_property": ["HSE06 single point with band energies (19 atoms, 54 k-points, bands at 8 k-points, spin-polarised): 6.3 min on 16 vCPUs (AMD EPYC).", "PBEsol+U single point (19 atoms, 3×3×3 k-mesh, spin-polarised): 15 s on 4 vCPUs (AMD EPYC).", "HSE06 single point (19 atoms, 54 k-points, spin-polarised): 2.8 min on 16 vCPUs (AMD EPYC).", "Together these used 2.5 vCPU-hours."]}}